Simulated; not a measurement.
{"property": "capture of carriers at a defect's level", "host": "bixbyite In₂O₃", "formula": "In2O3", "space_group": "Ia-3", "defect": "N on a site of O next to Sn on a site of In", "symbol": "N_O–Sn_In", "level": "(+1/0)", "lies_on": "site 1 of In's 2 kinds (6 O at a mean 2.18 Å in the crystal)", "series": ["Capture at the levels of N_O–Sn_In in bixbyite In₂O₃", "Capture at the (+1/0) level of N_O in bixbyite In₂O₃, alone and with a neighbouring defect", "Capture at the (+1/0) level of Sn_In in bixbyite In₂O₃, alone and with a neighbouring defect"], "method": "Every value is calculated by DFT, and not measured, in our plane-wave PAW DFT code. Each is under its method's name: the screened hybrid HSE06; DD-r²SCAN, which is r²SCAN with a share of 1/ε∞ = 0.232 of unscreened exact exchange; the middle-range hybrid HISS; or plain r²SCAN, whose gap is too narrow. The cell has 160 sites, on r²SCAN's lattice, with one mean-value k-point and smooth cutoffs centred on 510 eV (HSE06 and HISS) and 540 eV (DD-r²SCAN and r²SCAN). Each charge's start came from a search of many sites, shapes and spins in r²SCAN and HSE06, on an earlier build. HSE06 relaxed those starts. To find two states that a downhill path joins, one charge's structure is then given the other charge and relaxed. Each method relaxed both states at those spins, and followed each along the line through the minima, with closed shells kept unpolarised. Lower electronic states were searched for at both minima's structures, and not at the other points. The points take a looser SCF tolerance than the default, which moved a test's energy by under 0.2 meV. Where the carrier leaves its orbital on the defect, the difference of the two curves is extended as a straight line. Levels have Kumagai and Oba's correction (Phys. Rev. B 89, 195205), and count from that method's own band edges. The ions beyond the cell are added, as a second vibration that a point charge displaces, to the relaxation energies, Huang–Rhys factors, light, barriers and cross-sections. Cross-sections follow Alkauskas, Yan and Van de Walle (Phys. Rev. B 90, 075202), on each method's anharmonic curves. All take HSE06's electron–phonon coupling with the bands within 26 meV of the edge, uncorrected for the cell's charge, and a point charge's Sommerfeld factor at HSE06's harmonic mean mass. That analysis is by our own code. There is no spin–orbit coupling, dispersion term, vibrational entropy or narrowing of the gap by vibrations.", "lab_check": {"result": "This kind missed most of the marks that were set before it was compared with measurements. Only its levels passed. The figures are HSE06's, mostly for Si, Ge and GaN, and no gate oxide or silicon nitride was checked.", "levels": "Passed in HSE06 and DD-r²SCAN, and missed in the other two. 55 of 57 were found, and missed by 0.13 eV on average (10% of the gap), and by up to 0.67. DD-r²SCAN's missed by 0.13, HISS's by 0.18 and r²SCAN's by 0.28. Differences within a host missed by 0.14 eV, which is 90% of their mean size, though those over 0.2 eV had the right sign in 93% of pairs. The only three in oxides (Ga₂O₃ and ZnO) were all about 0.4 eV too shallow (34 to 71% of their depth). HSE06's gaps of GaN and AlN are 8% too narrow, and the other hybrids' 5 to 16% too wide. Oxides' gaps may be further off.", "relaxation_energies": "Missed. 20 were too large by 0.17 eV on average (53% of the measured mean), as an offset and not a factor, and the other hybrids' were larger still. In GaN about 0.07 eV of that comes from how the measured ones are defined. Changes within a host were good to 28%, and those over 0.1 eV had the right sign in 96% of pairs. Ten phonon energies were 37% too low, largely as they leave out the ions beyond the cell.", "light": "Missed. All 16 energies were too low, by 0.45 eV on average (17%; DD-r²SCAN's missed by 12% and HISS's by 11%) and by up to 1.3 in ZnO, though changes over 0.2 eV within a host all had the right sign. Ten widths in GaN were within 11% on average, but their order was unreliable.", "cross_sections": "Missed badly. 30 of 44 got a value. The 16 that release under three times their relaxation energy were off by a median factor of 10, and by up to 10⁵. The other 14 were off by a median factor of about 6,000, and by up to 10¹⁰ or more, nearly all too low, as were all 7 at attractive centres.", "barriers": "Missed. The cross-sections' own had a value for only 11, which missed by 0.02 eV on average, or as much as their size. Of the 16 classical barriers on the curves, 8 were under 0.1 eV, and the rest were 0.12 to 2.3 eV. So a high barrier or a small cross-section here doesn't show that the real capture is slow."}, "known_error": "A random sample, of 69 levels of 25 defects, was repeated in HSE06 in a cell about twice as large, at one k-point. In gaps over 2 eV the levels moved by 0.3% of the gap on average, the relaxation energies by 1.5% of their mean and the barriers by 5% of theirs. In narrower gaps those were 1.3%, 7% and 27%, the last mostly in a few cases. Cross-sections typically moved under twofold, but at worst by over 10⁵ (in Ge). By the later, fuller set of those repeats, about one in nine distances between the minima, and one in seven Huang–Rhys factors, moved by 10% or more. Searching 26 crossings in all coordinates changed their barriers by about 20% of their mean, and lowered 5 by over 0.1 eV. In a small cell, VASP's HSE06 repeated 172 sums of the two relaxation energies to 0.3% of their mean in the wider gaps, and to 0.5% in the narrower. In one more it ended in another electronic state, and was 55% higher. A barrier that rests on an extended curve is rough. Searching 61 defects again, with three times the random moves, found a lower state at 7 of their 183 stable charges (4%).", "definitions": "Q is the mass-weighted distance along the straight line from the higher charge's minimum (x = 0) to the lower's (x = 1). A charge's relaxation energy is its energy at the other's structure above its own minimum. Its phonon energy is from the cell's curvature along Q about that minimum, and its Huang–Rhys factor counts the phonons in its relaxation. A barrier on the curves is the least classical energy at which the two states meet, with the carrier at its band's edge. Tunnelling or a crossing off the line can make a real activation energy far lower, and a repulsive centre's field adds to it. Marcus's is (released − λ)²/4λ, for the mean relaxation energy λ, where the two are within twofold. A capture is inverted if it releases more than the final charge's relaxation energy. Light's energies are vertical ones, between the level and that band's edge. They're given where they lie in the gap and both charges keep the carrier on the defect, and don't show that it glows. A width is at half height, for a Gaussian. It takes one vibration along the line for all those in the cell, and so is narrower than they would give wherever soft and stiff ones both take part. A cross-section is for direct capture by many phonons alone, into one final structure, and is the coefficient over √(3kT/m), with the density-of-states mass. It leaves out capture through excited or hydrogen-like states, other vibrations, Auger capture and light, so a real one can be far larger. The carrier is taken to be in its band, though many oxides trap holes by themselves. A host's atom between the sites, with an empty site beside it, has sometimes just swung aside by about 1 Å, with its bonds whole. A small v is a vacancy.", "notes_with_values_in_HSE06_unless_they_name_another_method": ["In this host HSE06 traps a hole with no defect, about 0.12 eV from its band's edge. So a defect binds one only by as much as its level is deeper than that."], "band_gap_eV": {"HSE06": 2.6, "DD-r²SCAN": 3.52, "HISS": 3.55, "r²SCAN": 1.67}, "level_above_valence_band_eV": {"HSE06": 1.39, "DD-r²SCAN": 1.99, "HISS": 1.99, "r²SCAN": 0.76}, "distance_between_the_minima_u½Å": {"HSE06": 2.64, "DD-r²SCAN": 2.74, "HISS": 2.89, "r²SCAN": 2.37}, "longest_move_of_an_atom_Å": {"HSE06": 0.22, "DD-r²SCAN": 0.23, "HISS": 0.25, "r²SCAN": 0.18}, "part_of_each_relaxation_energy_from_ions_beyond_the_cell_eV": 0.22, "states": [{"charge": 1, "net_spin_μB": 1, "structure_in_HSE06": "One N lies on a 4-fold site of O, with 1 Sn at 2.12 Å, 3 In at 2.17 to 2.52 Å and 1 O at 2.77 Å. One Sn lies on a 6-fold site of In, with 5 O at 2.07 to 2.11 Å and 1 N at 2.12 Å. Those two atoms are 2.12 Å apart.", "relaxation_energy_eV": {"HSE06": 0.93, "DD-r²SCAN": 1.03, "HISS": 1.15, "r²SCAN": 0.72}, "phonon_energy_meV": {"HSE06": 29, "DD-r²SCAN": 30, "HISS": 30, "r²SCAN": 28}, "Huang_Rhys_factor": {"HSE06": 27.0, "DD-r²SCAN": 30.0, "HISS": 34.0, "r²SCAN": 21.0}}, {"charge": 0, "net_spin_μB": 0, "structure_in_HSE06": "One N lies on a 4-fold site of O, with 1 Sn at 2.07 Å and 3 In at 2.13 to 2.18 Å. One Sn lies on a 6-fold site of In, with 1 N at 2.07 Å and 5 O at 2.12 Å. Those two atoms are 2.07 Å apart.", "relaxation_energy_eV": {"HSE06": 1.13, "DD-r²SCAN": 1.22, "HISS": 1.32, "r²SCAN": 0.95}, "phonon_energy_meV": {"HSE06": 37, "DD-r²SCAN": 37, "HISS": 38, "r²SCAN": 36}, "Huang_Rhys_factor": {"HSE06": 28.0, "DD-r²SCAN": 30.0, "HISS": 32.0, "r²SCAN": 24.0}}], "electron_capture": {"reaction": "N_O–Sn_In(+1) + e⁻ → N_O–Sn_In(0)", "centre": "attractive", "energy_released_eV": {"HSE06": 1.22, "DD-r²SCAN": 1.53, "HISS": 1.56, "r²SCAN": 0.91}, "barrier_on_the_curves_eV": {"HSE06": 0.0, "DD-r²SCAN": 0.02, "HISS": 0.01, "r²SCAN": 0.0}, "Marcus's_barrier_eV": {"HSE06": 0.01, "DD-r²SCAN": 0.04, "HISS": 0.02, "r²SCAN": 0.0}, "emitted_light_eV": {"HSE06": 0.08, "DD-r²SCAN": 0.31, "HISS": 0.23}, "absorbed_light_that_frees_the_carrier_eV": {"HSE06": 2.15, "DD-r²SCAN": 2.56, "HISS": 2.7, "r²SCAN": 1.63}, "doubts_on_the_cross_section": "The coupling along the line is very weak, as it is where symmetry forbids it, so other vibrations, or a band just past the edge, may carry the capture. An attractive centre often captures much faster through its hydrogen-like states.", "direct_multiphonon_cross_section_at_300_K_cm²": {"HSE06": 2.5e-16, "DD-r²SCAN": 1.7e-16, "HISS": 2.3e-16, "r²SCAN": 2e-16}, "its_range_among_the_hybrids_in_decades": 0.2, "in_HSE06": {"coupling_eV_per_u½Å": 0.002, "coupling_taken_at": "N_O–Sn_In(0)", "Sommerfeld_factor_at_300_K": 7.3, "coefficient_at_300_K_cm³_per_s": 6.2e-09, "cross_section_cm²": {"150 K": 5.7e-16, "450 K": 1.5e-16}, "its_activation_energy_near_300_K_eV": -0.03}}, "hole_capture": {"reaction": "N_O–Sn_In(0) + h⁺ → N_O–Sn_In(+1)", "centre": "neutral", "energy_released_eV": {"HSE06": 1.39, "DD-r²SCAN": 1.99, "HISS": 1.99, "r²SCAN": 0.76}, "barrier_rests_on_an_extended_curve_in": "DD-r²SCAN and r²SCAN", "barrier_on_the_curves_eV": {"HSE06": 0.09, "r²SCAN": 0.0}, "Marcus's_barrier_eV": {"HSE06": 0.03, "DD-r²SCAN": 0.17, "HISS": 0.11, "r²SCAN": 0.0}, "emitted_light_eV": {"HSE06": 0.46, "DD-r²SCAN": 0.96, "HISS": 0.84}, "its_width_at_0_K_eV": {"DD-r²SCAN": 0.45, "HISS": 0.47}, "absorbed_light_that_frees_the_carrier_eV": {"HSE06": 2.52, "DD-r²SCAN": 3.21, "HISS": 3.31}, "direct_multiphonon_cross_section_at_300_K_cm²": {"HSE06": 3.7e-16, "DD-r²SCAN": 1.3e-18, "HISS": 1.2e-17, "r²SCAN": 2.9e-15}, "its_range_among_the_hybrids_in_decades": 2.5, "in_HSE06": {"coupling_eV_per_u½Å": 0.0078, "coupling_taken_at": "N_O–Sn_In(+1)", "Sommerfeld_factor_at_300_K": 1.0, "coefficient_at_300_K_cm³_per_s": 1.9e-09, "cross_section_cm²": {"150 K": 3.5e-16, "450 K": 4.5e-16}, "its_activation_energy_near_300_K_eV": 0.01}}, "agreement_between_methods": {"the_level_lies": {"in the gap's upper half": "HSE06, DD-r²SCAN and HISS", "in the gap's lower half": "r²SCAN"}, "the_lower_barrier_on_the_curves_is": {"the electron's": "HSE06, DD-r²SCAN and HISS", "neither, within 0.05 eV or both too high": "r²SCAN"}, "the_electron's_capture_is": {"inverted": "HSE06, DD-r²SCAN and HISS", "not inverted": "r²SCAN"}, "the_hole's_capture_is": {"inverted": "HSE06, DD-r²SCAN, HISS and r²SCAN"}, "range_of_λ_among_the_hybrids_as_percent_of_its_mean": 18}, "atoms_in_HSE06": {"orbital_that_takes_the_carrier": "By Löwdin's projections at x = 0.5 and one k-point, which can make like atoms differ, it has 63% on N1 (mostly p), 5% on In3 (mostly p) and 5% on O5 (mostly p), and 1% on the half of the atoms that is furthest from the defect.", "bonds_and_near_distances_that_change_most_Å_from_+1_to_0": ["In3–N1 2.516 → 2.179", "O5–In3 2.236 → 2.343", "O5–In5 2.213 → 2.128", "In4–O5 2.285 → 2.213", "In3–O8 2.161 → 2.230", "O7–In6 2.241 → 2.175"], "columns": "atom | place at x = 0, in Å from the defect's middle | move to x = 1, in Å | moments at x = 0 and 1, in μB | Bader charges likewise", "nearest_atoms": ["N1 | 0.62 -0.42 0.75 | 0.11 -0.11 -0.15 | 0.73 0.00 | -1.18 -1.56", "Sn1 | -0.62 0.42 -0.75 | 0.06 -0.03 0.02 | 0.02 0.00 | 2.49 2.46", "O1 | -1.90 1.29 -2.13 | 0.01 0.00 0.02 | 0.00 0.00 | -1.32 -1.32", "O2 | -1.53 1.80 0.54 | 0.01 0.00 0.01 | 0.01 0.00 | -1.32 -1.32", "O3 | 0.76 1.72 -1.67 | 0.01 0.02 -0.01 | 0.00 0.00 | -1.32 -1.32", "O4 | -2.04 -0.87 0.12 | 0.00 0.01 0.00 | 0.00 0.00 | -1.32 -1.33", "O5 | 0.33 -0.98 -2.01 | -0.06 0.04 -0.13 | 0.04 0.00 | -1.31 -1.33", "In1 | 2.32 0.43 1.78 | -0.07 -0.03 -0.03 | 0.01 0.00 | 1.93 1.91", "In2 | -0.61 -2.14 1.45 | 0.07 0.04 -0.03 | 0.01 0.00 | 1.93 1.91", "In3 | 2.00 -1.84 -0.81 | -0.06 0.07 0.08 | 0.04 0.00 | 1.94 1.91", "O6 | 0.74 1.38 2.90 | 0.00 0.03 0.03 | 0.04 0.00 | -1.30 -1.31", "O7 | 0.84 -3.28 0.20 | 0.01 -0.11 0.00 | 0.03 0.00 | -1.30 -1.32", "O8 | 3.47 -1.03 0.55 | 0.11 0.03 0.03 | 0.03 0.00 | -1.30 -1.32", "In4 | 1.60 0.42 -3.30 | -0.01 -0.01 -0.01 | 0.00 0.00 | 1.97 1.97", "In5 | -0.61 -2.14 -3.64 | -0.01 0.01 -0.02 | 0.00 0.00 | 1.97 1.97", "In6 | 1.60 -4.67 1.78 | 0.00 -0.01 -0.01 | 0.00 0.00 | 1.97 1.97"]}, "curves_in_HSE06": {"columns": "x | Q in u½Å | the cell's energy in eV above its own minimum, of N_O–Sn_In(+1) | of N_O–Sn_In(0). Brackets mark a point that the curve leaves out, as one charge's electrons are changing their state there or before it, and a dash one that wasn't obtained.", "points": ["-1.92 | -5.06 | 2.597 | –", "-1.41 | -3.71 | 1.399 | (3.977)", "-0.92 | -2.43 | 0.600 | (2.854)", "-0.45 | -1.18 | 0.140 | 1.769", "0.00 | 0.00 | 0.000 | 0.911", "0.25 | 0.66 | 0.044 | 0.536", "0.50 | 1.32 | 0.177 | 0.250", "0.75 | 1.98 | 0.397 | 0.066", "1.00 | 2.64 | 0.704 | 0.000", "1.37 | 3.62 | 1.315 | 0.168", "1.69 | 4.45 | (2.003) | 0.636", "1.98 | 5.24 | – | 1.444", "2.26 | 5.98 | – | 2.654"]}, "host_crystal": {"primitive_cell_Å": ["5.0785 5.0785 5.0785", "5.0785 -5.0785 -5.0785", "-5.0785 5.0785 -5.0785"], "supercell_matrix": [[-1, 1, 0], [-1, -1, -2], [-1, -2, -1]], "nearest_image_Å": 14.4, "means_over_directions_in_r²SCAN": {"optical_permittivity": 4.31, "static_permittivity": 10.5, "mean_longitudinal_optical_phonon_meV": 70}, "masses_of_one_band_and_valley_in_HSE06": {"electron": {"density_of_states": 0.22, "harmonic_mean": 0.22}, "hole": {"density_of_states": 5.0, "harmonic_mean": 4.4}}}, "run_times": ["HSE06 relaxation and search for lower electronic states in our DFT code, 3 runs (160 atoms): 22 to 31 s each on one H100.", "HSE06 in our DFT code: both charges' relaxations, the points of both curves, and the searches for lower electronic states (160 atoms): 230 s on one H100.", "HSE06 relaxation of the perfect supercell, and band edges in the primitive cell, in our DFT code (160 atoms): 18 s on one H200.", "HSE06 electron–phonon couplings with the band edges in our DFT code (160 atoms): 243 s on one H100.", "DD-r²SCAN in our DFT code: both charges' relaxations, the points of both curves, and the searches for lower electronic states (160 atoms): 354 s on one H100.", "DD-r²SCAN relaxation of the perfect supercell, and band edges in the primitive cell, in our DFT code (160 atoms): 17 s on one H100.", "HISS in our DFT code: both charges' relaxations, the points of both curves, and the searches for lower electronic states (160 atoms): 382 s on one H100.", "HISS relaxation of the perfect supercell, and band edges in the primitive cell, in our DFT code (160 atoms): 38 s on one H200.", "r²SCAN in our DFT code: both charges' relaxations, the points of both curves, and the searches for lower electronic states (160 atoms): 938 s on 32 vCPUs (Intel Xeon 6975P-C).", "r²SCAN relaxation of the perfect supercell, and band edges in the primitive cell, in our DFT code (160 atoms): 28 s on 32 vCPUs (AMD EPYC)."]}